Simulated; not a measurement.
{"formula": "TaIrTe4", "space_group": "Pmn2_1", "property": "band gap", "method": {"name": "HSE06, without phonons or spin–orbit coupling, but for the values that name the coupling", "program": "dft", "known_error": "In our tests HSE06 closed several narrow gaps, of up to 0.3 eV, and an optical one of 0.75 eV. A zero can also be false where the real crystal has a lower symmetry."}, "notes": ["The calculation keeps the crystal's symmetry, so it could miss a gap that needs orbitals or charges to order, or atoms to pair."], "caution": "The crystal's structure or ground state is in some doubt; see the notes after the results.", "structure": {"cell": {"a": 3.805, "b": 12.533, "c": 13.454}, "sites": [["Ir", "2a", 0, 0.0349, 0], ["Ir", "2a", 0, 0.2537, 0.4928], ["Ta", "2a", 0, 0.5543, 0.0045], ["Ta", "2a", 0, 0.7699, 0.4914], ["Te", "2a", 0, 0.0644, 0.398], ["Te", "2a", 0, 0.1773, 0.8506], ["Te", "2a", 0, 0.3489, 0.1055], ["Te", "2a", 0, 0.3936, 0.6454], ["Te", "2a", 0, 0.5649, 0.3923], ["Te", "2a", 0, 0.694, 0.857], ["Te", "2a", 0, 0.8459, 0.0943], ["Te", "2a", 0, 0.9134, 0.6358]], "relaxed_in": "r²SCAN+rVV10", "starting_structure": "a calculated one from the Materials Project"}, "values": {"band_gap_eV": 0.0, "band_gap_with_spin_orbit_eV": 0.0}, "ground_state": {"method": "r²SCAN+rVV10", "program": "dft", "energy_above_hull_meV_per_atom": 0, "band_gap_eV": 0.0, "band_gap_with_spin_orbit_eV": 0.0, "magnetic_order": "none"}, "notes_on_the_results": {"notes": ["The valence and conduction bands overlap, by at least 0.03 eV.", "When HSE06 is made self-consistent with spin–orbit coupling, any gap is still under 0.05 eV.", "The remaining notes are on the crystal's structure and ground state.", "The ground state's bands, in r²SCAN+rVV10, touch or overlap only slightly, and that functional can close a real gap."]}, "run_times": {"this_property": ["HSE06 single point with band energies (24 atoms, 24 k-points, bands at 4 k-points): 8.5 min on 32 vCPUs (AMD EPYC).", "HSE06 single point (24 atoms, 24 k-points): 5.3 min on 32 vCPUs (AMD EPYC).", "HSE06+SOC single point with band energies (24 atoms, 24 k-points, bands at 3 k-points): 6.4 h on 16 vCPUs (Intel Xeon).", "Together these used 110 vCPU-hours."]}}